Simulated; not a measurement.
{"formula": "Mg6PtIn2", "space_group": "P-62m", "property": "Bader charges", "method": {"name": "r²SCAN, with Bader's analysis of the density", "program": "our DFT code", "known_error": "In our tests on over 100 crystals, our DFT code's and VASP's mean charges of an element differed by 0.01 e in the median, and by about 0.3 e at most, in perchlorates, where our DFT code's match a calculation with all the electrons."}, "notes": ["A Bader charge is not an oxidation state: in a salt it's usually smaller, and in an alloy it also counts how the atoms share the space.", "Our own script averages the atoms' charges, and gives any maximum of the density on a bond between two like atoms of a non-metal or metalloid to those atoms.", "Electrons between the atoms, as in an electride, count as an atom's unless the density has a maximum there.", "The values leave out spin–orbit coupling."], "values": {"mean_charges_e": {"Mg": 1.46, "Pt": -4.01, "In": -2.37}, "mean_basin_volumes_Å3": {"Mg": 7.8, "Pt": 48.5, "In": 47.5}}, "structure": {"cell": {"a": 8.004, "c": 3.426}, "sites": [["Mg", "3f", 0.362, 0, 0], ["Mg", "3g", 0.7454, 0, 0.5], ["Pt", "1a", 0, 0, 0], ["In", "2d", "1/3", "2/3", 0.5]], "relaxed_in": "r²SCAN", "starting_structure": "a calculated one from the Alexandria database"}, "ground_state": {"method": "r²SCAN", "program": "our DFT code", "energy_above_hull_meV_per_atom": 0, "magnetic_order": "none"}, "run_times": {"this_property": ["Our DFT code, r²SCAN single point with Bader charges (9 atoms, 540 k-points): 24 s on 4 vCPUs (AMD EPYC)."]}}